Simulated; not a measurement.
{"formula": "GaAlP2", "space_group": "P-4m2", "property": "electric field gradients and quadrupole couplings", "method": {"name": "r²SCAN", "program": "dft", "known_error": "In our tests on 74 crystals, 83 quadrupole couplings of various elements lay typically 10% from the measured ones, and within 25% four times in five, though small ones can be far off."}, "notes": ["The gradients are for atoms at rest. Vzz is the tensor's principal value of largest size. A coupling is the size of eQVzz/h, for the isotope's tabulated quadrupole moment Q (Stone, IAEA, INDC(NDS)-0833, 2021).", "The remaining notes are on the crystal's structure and ground state.", "The gap in r²SCAN is typically 20 to 30% too narrow, by our tests."], "caution": "Some of these results are doubtful; see the notes after them.", "structure": {"cell": {"a": 3.867, "c": 5.464}, "sites": [["Ga", "1a", 0, 0, 0], ["Al", "1c", 0.5, 0.5, 0.5], ["P", "2g", 0, 0.5, 0.2501]], "relaxed_in": "r²SCAN", "starting_structure": "a calculated one from the Materials Project"}, "values": {"sites": {"Ga": {"Vzz_1e21_V_per_m2": 0.016, "asymmetry": 0.0, "isotope": "69Ga", "quadrupole_coupling_size_MHz": 0.066, "highest_NQR_line_MHz": 0.033}, "Al": {"Vzz_1e21_V_per_m2": 0.0}, "P": {"Vzz_1e21_V_per_m2": -2.26, "asymmetry": 0.93}}}, "ground_state": {"method": "r²SCAN", "program": "dft", "energy_above_hull_meV_per_atom": 4, "magnetic_order": "none"}, "notes_on_the_results": {"notes": ["At Al, Vzz is under 0.005 in size, and is counted as zero.", "Where the asymmetry is near 1, Vzz's sign and axis say little."]}, "run_times": {"this_property": ["r²SCAN single point with electric field gradients (4 atoms, 490 k-points): 7 s on 4 vCPUs (Intel Xeon)."]}}